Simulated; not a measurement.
{"formula": "PbZrO3", "space_group": "Imma", "property": "effective masses", "method": {"name": "r²SCAN without spin–orbit coupling or phonons, as the bare bands' conductivity masses, averaged over each edge's carriers at 300 K", "program": "The DFT code and BoltzTraP2 26.3.1", "known_error": "Without spin–orbit coupling, masses in compounds of Tl, Pb, Bi, Po or At can be far off, and in our tests on two lead chalcogenides were about four times the measured ones or more."}, "notes": ["A carrier's mass is the harmonic mean over directions.", "The distance to the next band is the least at one k-point, among the states within 0.1 eV of the edge.", "Spin–orbit coupling on its heavy atoms can change the masses markedly.", "Coordinates of k are in the reciprocal axes of the conventional cell.", "The remaining notes are on the crystal's structure and ground state.", "The gap in r²SCAN is typically 20 to 30% too narrow, by our tests.", "With spin–orbit coupling a gap in r²SCAN is usually too narrow, so it needn't be nearer the real one than the gap without."], "caution": "The crystal's structure or ground state is in some doubt; see the notes after the results.", "structure": {"cell": {"a": 5.857, "b": 8.196, "c": 5.897}, "sites": [["Pb", "4e", 0, 0.25, 0.481], ["Zr", "4a", 0, 0, 0], ["O", "4e", 0, 0.25, 0.9249], ["O", "8g", 0.25, 0.0455, 0.25]], "relaxed_in": "r²SCAN", "starting_structure": "a calculated one from the Open Quantum Materials Database"}, "values": {"electron_mass_mₑ": 0.35, "electron_masses_by_direction_mₑ": {"along b": 0.23, "along a": 0.44, "along c": 0.5}, "electron_density_of_states_mass_mₑ": 0.36, "effective_density_of_conduction_states_at_300_K_per_cm3": 5.5e+18, "conduction_bottom_at": "zone-boundary point k = (0, 1, 0)", "distance_to_the_next_conduction_band_eV": 0.95, "hole_mass_mₑ": 0.89, "hole_masses_by_direction_mₑ": {"along a": 0.73, "along b": 0.95, "along c": 1.0}, "hole_density_of_states_mass_mₑ": 1.4, "effective_density_of_valence_states_at_300_K_per_cm3": 4e+19, "valence_top_at": "zone-boundary point k = (0.5, 0, 0.5)", "distance_to_the_next_valence_band_eV": 0.8}, "ground_state": {"method": "r²SCAN", "program": "dft", "energy_above_hull_meV_per_atom": 47, "magnetic_order": "none"}, "notes_on_the_results": {"notes": ["The remaining notes are on the crystal's structure and ground state.", "Another structure of this formula, a measured one (COD 2003071) in space group Pbam, lies 13 meV per atom below the crystal."]}, "run_times": {"this_property": ["r²SCAN single point with band energies, 2 runs (10 atoms, 4×4×4 k-mesh): 8 s (bands at 64 k-points) and 11 s (bands at 131 k-points) on 4 vCPUs (AMD EPYC).", "r²SCAN single point with band energies, 4 runs (10 atoms, 4×4×4 k-mesh): from 5 s (bands at 257 k-points) to 8 s (bands at 280 k-points) on 16 vCPUs (AMD EPYC), summing to 24 s.", "BoltzTraP2, band interpolation and Boltzmann transport (10 atoms, 3 bands, 696 irreducible k-points): 27 s on 4 vCPUs (AMD EPYC).", "Together these used 9.5 vCPU-minutes."]}}